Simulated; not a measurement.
{"formula": "La5Ru3Al2", "space_group": "I2_13", "property": "dilute substitutional solute", "of": {"solute": "Ta"}, "method": {"name": "r²SCAN supercell, relaxed in a fixed cell and corrected for its strain", "program": "dft", "known_error": "In pure non-magnetic metals, plain r²SCAN missed 22 measured heats of solution by 0.13 eV on average and up to 0.5, 32 changes of volume by 0.6 Å³ and up to 3.8, with transition metals' the worst, and 18 bindings with a vacancy by 0.07 eV and up to 0.2, and all three heats at saturation were 0.3 to 0.7 eV too high; no compound was checked."}, "notes": ["One atom of Ta took the place of one of Al or La or Ru in a supercell of 60 atoms that repeats every 10.0 Å, and the atoms were relaxed in the fixed cell. Each of four unlike sites was calculated.", "An element's sites are numbered in the order in which the structure lists them."], "structure": {"cell": {"a": 9.952}, "sites": [["La", "8a", 0.1049, 0.1049, 0.1049], ["La", "12b", 0.4405, 0, 0.25], ["Ru", "12b", 0.8655, 0, 0.25], ["Al", "8a", 0.2924, 0.2924, 0.2924]], "relaxed_in": "r²SCAN", "starting_structure": "a calculated one from the Materials Project"}, "values": {"replaces": "Al", "heat_of_solution_from_its_element_eV": 0.82, "chemical_potential_of_the_replaced_atom_for_that_heat_from_its_element_eV": -1.09, "heat_of_solution_at_saturation_eV": 1.8, "change_of_volume_Å3_per_solute_atom": 7.7}, "ground_state": {"method": "r²SCAN", "program": "dft", "energy_above_hull_meV_per_atom": 0, "magnetic_order": "none"}, "notes_on_the_results": {"notes": ["Its heat of solution on Al is 0.82 eV, counted from bcc Ta (space group Im-3m). That is for the growth of the host that favours the solute most, with a chemical potential, counted from the element at 0 K, of −1.09 eV for Al, in equilibrium with solid La₂Ru from OQMD and solid RuAl from the Materials Project. The heat would be 0.89 eV on La1, 1.67 eV on La2 and 1.90 eV on Ru, in the growth that favours each. So those differences needn't be site preferences. The Ta prefers the site of Al to that of La1 by 0.07 eV where the host is grown poorest in Al or La, and the site of Al to that of La1 by 0.05 eV where it is poorest in Ru. At saturation the heat on Al is 1.80 eV, with chemical potentials, counted from the elements at 0 K, of −0.74 eV for Ta and −0.85 eV for Al, in equilibrium with solid LaAl from the Materials Project, solid La₄Ru from Alexandria and solid Ru₂TaAl from the Materials Project. That heat depends on how stable solid La₄Ru really is, for which only a predicted structure was used. The higher the heat at saturation, the less dissolves.", "With the Ta on Al, relaxing moves the nearest atoms: 3 Ru by 0.11 Å inwards on average. The Ta ends 0.11 Å off the site, and as nearest neighbours has 3 Ru at 2.52 Å. By the cell's stress and the host's bulk modulus, each atom of Ta would swell the crystal by 7.7 Å³, or 31% of a mean atom's volume. The Ta has next to no moment.", "On La1 the Ta would change the volume by −9.8 Å³, and has 3 Ru at 2.57 Å, 1 Al at 3.08 Å and 4 La at 3.46 Å. On La2 it would change the volume by −13.4 Å³, and has 4 Ru at 2.55 to 2.92 Å and 2 Al at 3.10 Å. On Ru it would change the volume by +7.7 Å³, and has 2 Al at 2.72 Å and 4 La at 2.80 to 3.13 Å.", "No site between the atoms was calculated. Each cell was relaxed again after the Ta had been pushed 0.3 Å off its place, so that no symmetry could hold it. That gained no more than 0.02 eV. A lower form may still have been missed. Zero-point motion and the entropy of vibrations are left out."]}, "run_times": {"this_property": ["Choice of a supercell: 2 s on 16 vCPUs (AMD EPYC).", "r²SCAN single point, 10 runs: from 2.1 min (20 atoms, 360 k-points) to 17 min (60 atoms, 15 k-points, spin-polarised) on 16 vCPUs (AMD EPYC), summing to 72 min.", "r²SCAN single point (60 atoms, 120 k-points, spin-polarised): 20 min on 32 vCPUs (AMD EPYC).", "r²SCAN relaxation in a fixed cell, 13 runs (60 atoms, 15 k-points): from 1.9 min (6 steps) to 9.9 min (spin-polarised, 6 steps) on 16 vCPUs, summing to 44 min.", "Together these used 42 vCPU-hours.", "Its runs, timed or not, include those on the perfect crystal, but not any shared ones behind its elements' energies and its competing phases."]}}